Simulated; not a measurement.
{"formula": "Ca2InRhO6", "space_group": "P2_1/c", "property": "band gap and magnetic moments under pressure", "method": {"name": "r²SCAN, from cells of slightly less and more volume with the shape and atoms relaxed, at 0 K", "program": "dft", "known_error": "In our tests of r²SCAN on nine mostly stiff crystals without moments, the gap's dE/d ln V was on average 1.0 eV from the measured one and its dE/dP 7 meV per GPa, though a soft crystal's error per GPa can be many times that, and those tests say nothing of a magnet's slopes."}, "notes": ["The remaining notes are on the crystal's structure and ground state.", "r²SCAN can choose the wrong magnetic order, or give one to a crystal that really has none."], "caution": "The crystal's structure or ground state is in some doubt; see the notes after the results.", "values": {"gap_slope_with_pressure_meV_per_GPa": -7.4, "gap_slope_with_log_volume_eV": 1.16, "least_direct_gap_slope_with_log_volume_eV": 1.13, "log_moment_slope_with_log_volume": 0.31, "hydrostatic_bulk_modulus_GPa": 157}, "structure": {"cell": {"a": 5.442, "b": 5.697, "c": 9.481, "beta": 124.3}, "sites": [["Ca", "4e", 0.2639, 0.0602, 0.7498], ["In", "2a", 0, 0, 0], ["Rh", "2d", 0.5, 0, 0.5], ["O", "4e", 0.1531, 0.045, 0.2602], ["O", "4e", 0.2625, 0.6842, 0.0491], ["O", "4e", 0.3771, 0.2102, 0.0616]], "relaxed_in": "r²SCAN", "starting_structure": "a calculated one from the Alexandria database"}, "ground_state": {"method": "r²SCAN", "program": "dft", "energy_above_hull_meV_per_atom": 45, "band_gap_eV": 0.12, "magnetic_order": "antiferromagnetic"}, "notes_on_the_results": {"notes": ["With 1% less and more volume (steps of 0.01 in ln V), and the shape and atoms relaxed, in the same magnetic order, the pressure changes by +1.61 and −1.54 GPa, which is a bulk modulus of 157 GPa. Each 1% of volume changes a by 0.38%, b by 0.27% and c by 0.34%, and the angles too.", "The r²SCAN gap changes by −11 meV when squeezed and by +12 meV when stretched, so dE/d ln V is 1.16 eV and dE/dP is −7.4 meV per GPa.", "The least direct gap changes by −11 meV when squeezed and by +12 meV when stretched, so its dE/d ln V is 1.13 eV and its dE/dP is −7.2 meV per GPa.", "The integral of the spin density's size, which is 0.20 μB per atom, changes by −0.31% when squeezed and by +0.30% when stretched, so d ln m/d ln V is 0.31.", "The remaining notes are on the crystal's structure and ground state.", "Without a U, the gap in r²SCAN of a compound with moments on an open d shell can be several times too narrow.", "The ground state leaves out spin–orbit coupling, which is strong on Rh, and can change or remove the moments, and with them the order and any gap."]}, "run_times": {"this_property": ["r²SCAN relaxation in a fixed cell, 9 runs (40 atoms, 90 k-points, spin-polarised): from 53 s (1 step) to 2.6 min (5 steps) on 16 vCPUs (AMD EPYC), summing to 17 min.", "r²SCAN single point with band energies, 3 runs (40 atoms, 90 k-points, bands at 177 k-points, spin-polarised): 2.5 to 3.0 min each on 16 vCPUs (AMD EPYC), summing to 8.1 min.", "Together these used 6.8 vCPU-hours."]}}